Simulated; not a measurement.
{"formula": "Pr2Mn2O3Se2", "space_group": "I4/mmm", "property": "Raman spectrum", "method": {"name": "harmonic modes at Γ, from force constants by displacements in r²SCAN", "program": "Our DFT code, with our own scripts for the modes and their symmetries", "known_error": "In our tests on 11 magnets with a gap, ten of them with a U, half of 62 measured Raman lines were met within 1.2%, and nine in ten within 3.8%."}, "notes": ["The lines' areas aren't calculated.", "Scattering by magnons is left out.", "Our tests of these vibrations against measurement had no crystal with a partly filled 4f shell in the core.", "The remaining notes are on the crystal's structure and ground state.", "Pr is calculated as trivalent, with its 4f electrons held in the core, so their moment and levels are left out. Its PAW file is pslibrary's, regenerated with an added f projector that was set by agreement with VASP.", "Pr's filled 4f level can really lie above the anions' bands, and narrow the gap greatly.", "r²SCAN can choose the wrong magnetic order, or give one to a crystal that really has none."], "caution": "The crystal's structure or ground state is in some doubt; see the notes after the results.", "structure": {"cell": {"a": 4.085, "c": 19.135}, "sites": [["Pr", "4e", 0, 0, 0.1874], ["Mn", "4c", 0, 0.5, 0], ["O", "2a", 0, 0, 0], ["O", "4d", 0, 0.5, 0.25], ["Se", "4e", 0, 0, 0.4001]], "relaxed_in": "r²SCAN", "starting_structure": "a calculated one from the Materials Project"}, "values": {"lines_allowed_by_symmetry": 6, "strongest_line_cm-1": null, "strongest_line_percent_of_area": null, "strongest_line_efficiency_1e-9_per_cm_per_sr": null, "total_efficiency_1e-9_per_cm_per_sr": null, "lines": [{"frequency_cm-1": 103, "symmetry": "Eg", "kinetic_energy_and_motion": "Se 89%"}, {"frequency_cm-1": 126, "symmetry": "Eg", "kinetic_energy_and_motion": "Pr 88%"}, {"frequency_cm-1": 161, "symmetry": "A1g", "kinetic_energy_and_motion": "Se 77%, Pr 23%"}, {"frequency_cm-1": 194, "symmetry": "A1g", "kinetic_energy_and_motion": "Pr 77%, Se 23%"}, {"frequency_cm-1": 350, "symmetry": "B1g", "kinetic_energy_and_motion": "O 100%"}, {"frequency_cm-1": 469, "symmetry": "Eg", "kinetic_energy_and_motion": "O 99%"}], "optical_modes_by_where_symmetry_allows_them": {"Raman": "2A1g + B1g + 3Eg", "infrared": "4A2u + 5Eu", "neither Raman nor infrared": "B2u"}}, "ground_state": {"method": "r²SCAN", "program": "our DFT code", "energy_above_hull_meV_per_atom": 0, "magnetic_order_without_4f_moments": "antiferromagnetic"}, "notes_on_the_results": {"notes": ["With the k-points that this response needs, the cell is over our size limit.", "A separate calculation of its harmonic spectrum, by frozen waves, found no imaginary mode at its own wavevectors.", "The remaining notes are on the crystal's structure and ground state.", "Without a U, the gap in r²SCAN of a compound with moments on an open d shell can be several times too narrow."]}, "run_times": {"this_property": ["Our DFT code, r²SCAN finite-difference Γ-point phonons with their ground state (9 atoms, 100 k-points, spin-polarised): 96 s on 16 vCPUs (AMD EPYC).", "Our DFT code, PBEsol single point (9 atoms, 64 k-points, spin-polarised): 11 s on 4 vCPUs (Intel Xeon).", "Our DFT code, PBEsol DFPT Raman tensors and χ⁽²⁾ with their ground state, out of memory (9 atoms, 64 k-points, 3,200-point non-uniform k-mesh for the field's response in a reduced basis, spin-polarised): 8.7 min on 32 vCPUs (Intel Xeon).", "Together these used 5.1 vCPU-hours."]}}